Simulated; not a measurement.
{"formula": "Sr2(HF)2(HF2)2(PF6)F", "space_group": "P4_122", "property": "elastic stiffness", "method": {"name": "r²SCAN, from the stresses under strains of about 1% with the atoms relaxed, at 0 K", "program": "dft", "known_error": "In our tests of r²SCAN on semiconductors and insulators without moments, the bulk modulus was typically 6% from the measured one (167 crystals), and the shear modulus 4%, mostly too high (57)."}, "notes": ["The constants are the independent ones, in Voigt's notation, with x along a and y in the plane of a and b.", "The first three moduli are a polycrystal's, as Hill's means of Reuss's and Voigt's bounds, and they give the sound speeds and the Debye temperature. The hydrostatic bulk modulus is a single crystal's, in the limit of zero pressure. The minimum conductivity is Cahill's estimate of what vibrations alone would carry in the same solid fully disordered, at high temperature, and isn't the crystal's.", "An elastically stable crystal can still have unstable vibrations.", "The remaining notes are on the crystal's structure and ground state.", "The gap of a halide in r²SCAN is typically 25 to 35% too narrow, by our tests."], "values": {"bulk_modulus_GPa": 35.8, "shear_modulus_GPa": 16.7, "young_modulus_GPa": 43.4, "poisson_ratio": 0.3, "elastically_stable": true, "elastic_constants_GPa": {"C11": 54.7, "C12": 24.0, "C13": 24.0, "C33": 70.8, "C44": 17.3, "C66": 13.9}, "density_g_per_cm3": 3.12, "hydrostatic_bulk_modulus_GPa": 35.6, "bulk_modulus_bounds_GPa": [35.6, 36.0], "shear_modulus_bounds_GPa": [16.6, 16.9], "universal_anisotropy_index": 0.12, "bulk_over_shear_modulus": 2.14, "young_moduli_along_x_y_z_GPa": [41.2, 41.2, 56.2], "linear_compressibilities_along_x_y_z_per_TPa": [10.6, 10.6, 6.95], "longitudinal_sound_speed_km_per_s": 4.32, "transverse_sound_speed_km_per_s": 2.32, "mean_sound_speed_km_per_s": 2.59, "debye_temperature_K": 335, "minimum_lattice_thermal_conductivity_W_per_m_K": 0.94}, "structure": {"cell": {"a": 7.371, "c": 17.915}, "sites": [["Sr", "8d", 0.2574, 0.2613, 0.041], ["P", "4a", 0, 0.7711, 0], ["H", "8d", 0.1115, 0.3613, 0.8734], ["H", "8d", 0.3848, 0.4662, 0.1933], ["F", "4b", 0.5, 0.487, 0], ["F", "8d", 0.0508, 0.2276, 0.5878], ["F", "8d", 0.0635, 0.2894, 0.9274], ["F", "8d", 0.0722, 0.1508, 0.2645], ["F", "8d", 0.1508, 0.3826, 0.4849], ["F", "8d", 0.1602, 0.4313, 0.8223], ["F", "8d", 0.2937, 0.4435, 0.1543]], "relaxed_in": "r²SCAN", "starting_structure": "a measured one from the Crystallography Open Database"}, "ground_state": {"method": "r²SCAN", "program": "dft", "energy_above_hull_meV_per_atom": 0, "magnetic_order": "none"}, "run_times": {"this_property": ["r²SCAN relaxation in a fixed cell for the elastic constants, 5 runs (80 atoms, 18 k-points): from 60 s (4 steps) to 2.8 min (7 steps) on 16 vCPUs (Intel Xeon), summing to 11 min."]}}